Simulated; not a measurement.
{"formula": "GeVF5", "space_group": "C2/c", "property": "refractive index and optical absorption", "method": {"name": "r²SCAN+U by independent particles, moved to HSE06's gap, without excitons, local fields, phonons or spin–orbit coupling", "program": "dft", "known_error": "We have no test on magnets, and in our tests on 54 other crystals with direct gaps over 1.2 eV, it missed the refractive index measured below the gap by 3% on average."}, "notes": ["The onsets share the error of HSE06's gap. In our tests on 44 magnetic insulators of 3d metals, HSE06 missed the measured gap, mostly an edge of absorption, by 0.7 eV on average, and was usually too wide.", "Coordinates of k are in the reciprocal axes of the conventional cell.", "The remaining notes are on the crystal's structure and ground state.", "In our tests on five chlorides and bromides, the gap in r²SCAN with a U was up to 1.5 eV too narrow. We have tested no fluoride, whose gap may be several eV too narrow.", "r²SCAN+U can choose the wrong magnetic order, or give one to a crystal that really has none."], "caution": "Some of these results are doubtful; see the notes after them.", "structure": {"cell": {"a": 7.805, "b": 7.132, "c": 7.359, "beta": 105.58}, "sites": [["Ge", "4e", 0, 0.4525, 0.25], ["V", "4a", 0, 0, 0], ["F", "4e", 0, 0.9135, 0.25], ["F", "8f", 0.0716, 0.2586, 0.1087], ["F", "8f", 0.2417, 0.0687, 0.5486]], "relaxed_in": "r²SCAN+U (U = 1 eV on V)", "starting_structure": "a calculated one from the Alexandria database"}, "values": {"refractive_index_at_long_wavelengths": 1.62, "electronic_permittivity": 2.64, "refractive_index_at_589_nm": 1.65, "refractive_index_at_589_nm_by_polarisation": {"along b": 1.58, "at 20° from c": 1.67, "at 36° from a": 1.69}, "birefringence_at_long_wavelengths": 0.1, "birefringence_at_589_nm": 0.109, "abbe_number": 34, "onset_of_direct_absorption_at_1_per_μm_eV": 3.55, "onset_above_band_gap_eV": 0.47, "onset_of_direct_absorption_at_10_per_μm_eV": 6.48, "direct_absorption_at_589_nm_per_μm": 0, "efficiency_of_an_ideal_solar_cell_0.5_μm_thick_by_direct_absorption_percent": 1.5}, "ground_state": {"method": "r²SCAN+U", "program": "dft", "energy_above_hull_meV_per_atom": 35, "magnetic_order": "ferromagnetic", "kind_of_order_is_decided_in_this_method": false}, "notes_on_the_results": {"notes": ["Every transition is moved up by 1.73 eV, which makes the least direct gap 3.15 eV, as in HSE06. The band gap in HSE06 is 3.08 eV, and without phonons nothing is absorbed between the two.", "The transition across r²SCAN+U's least direct gap, at the zone-boundary point k = (1, 0, 0), is forbidden or nearly so: its Kane energy 2|p|²/m is under 0.01 eV. The first transition at that point whose mean Kane energy is 1 eV or more lies 2.97 eV higher.", "Direct absorption that is under 1 per μm, but can still matter in a thick piece, begins at the least direct gap of 3.15 eV.", "Some polarisation reaches 1 per μm at 3.40 eV, and each has done so by 4.69 eV. But they don't all reach it at once until 4.85 eV.", "Up to 10 eV, the mean ε₂, smoothed, has peaks of 0.15 at 3.7 eV, 3.2 at 7.3 eV, 2.3 at 8.6 eV and 3.7 at 9.7 eV.", "Sunlight (AM1.5G) offers 1.4 mA/cm² above the band gap of 3.08 eV, of which a film 500 nm thick on a mirror, with no reflection at its front, absorbs 0.6 by direct transitions. With only the radiative loss of a perfect absorber with that gap, a film's efficiency would be 1.5%. That is as uncertain as the absorption near the edge.", "The shift exceeds the gap that it corrects, so the strength of the absorption near the edge is uncertain. Where that absorption is strong, the index is uncertain too, even at long wavelengths. In a magnet one shift for all transitions is crude, and those within an ion's own shell, which colour many such crystals, are missing.", "The remaining notes are on the crystal's structure and ground state.", "The magnetic order is undecided, since the lowest states are too close to rank with confidence.", "The gap depends on the order: in r²SCAN+U and on the same k-points, another state, with opposed spins and no net moment, has a gap that is 0.10 eV wider."]}, "run_times": {"this_property": ["HSE06 single point with band energies (14 atoms, 45 k-points, bands at 9 k-points, spin-polarised): 61 s on 16 vCPUs (AMD EPYC).", "r²SCAN+U single point with independent-particle optics, 2 runs (14 atoms, 240 k-points, spin-polarised): 44 s (1 k-point for the optics, 29 empty bands) and 10 min (53 empty bands) on 16 vCPUs (AMD EPYC).", "Together these used 3.1 vCPU-hours."]}}